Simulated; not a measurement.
{"formula": "AuSn5Se4", "space_group": "I4/mmm", "property": "orbital make-up of the electronic states", "method": {"name": "r²SCAN+rVV10, with Löwdin's projections of the states", "program": "our DFT code", "known_error": "In our tests on 61 crystals, our DFT code and VASP agreed within 0.05 eV on a centre and 1 point on a share nine times in ten, but another choice of orbitals often changes a share by 10 to 60% of itself, and typically moves a centre by 0.1 eV, or by 0.3 for an early metal's d and 0.7 for a metal's p."}, "notes": ["Our DFT code projects the states on free atoms' orbitals, made orthogonal by Löwdin's method, and our own script averages over energy, so counts and shares are approximate.", "A shell's centre is the mean energy of the middle 80% of its filled states, over all its element's atoms, and its marks are the means around their 10% and 90% points. Its count includes its share of the bonds, so a formally empty shell has one too.", "Energies are from the Fermi level, and states are counted down to −12 eV, or −17 for Sn 5s, Sn 5p and Se 4p. A shell may have gaps between its marks, so its centre is a mean and needn't be a level. Weight in a distant band can pull a mark far out, and the centre too.", "Densities of states are of both spins, and are converged to about 5%, except beside narrow peaks and in dips. Those at the Fermi level are averaged over about 0.1 eV, so beside a steep edge they take in its tail.", "The rest of the states lies in shells that aren't named, such as most elements' outer s, or in no orbital, as between the atoms. Most metals' empty p shells aren't projected on, so their neighbours' counts and shares take in part of that weight.", "These states are calculated without spin–orbit coupling, which would split Au 5d, Se 4p and Sn 5p."], "structure": {"cell": {"a": 4.171, "c": 29.447}, "sites": [["Au", "2a", 0, 0, 0], ["Sn", "2b", 0, 0, 0.5], ["Sn", "4e", 0, 0, 0.0952], ["Sn", "4e", 0, 0, 0.2999], ["Se", "4e", 0, 0, 0.196], ["Se", "4e", 0, 0, 0.3983]], "relaxed_in": "r²SCAN+rVV10", "starting_structure": "a calculated one from the Alexandria database"}, "values": {"filled_shells": {"Au 5d": {"electrons_per_atom": 9.6, "centre_eV": -4.87, "lower_mark_eV": -5.8, "upper_mark_eV": -3.8}, "Sn 5s": {"electrons_per_atom": 1.8, "centre_eV": -6.53, "lower_mark_eV": -9.4, "upper_mark_eV": -1.3}, "Sn 5p": {"electrons_per_atom": 1.9, "centre_eV": null, "lower_mark_eV": null, "upper_mark_eV": -1.0}, "Se 4p": {"electrons_per_atom": 4.5, "centre_eV": -3.75, "lower_mark_eV": -7.2, "upper_mark_eV": -1.5}}, "states_at_the_fermi_level_per_eV_per_atom": 0.21, "mean_states_per_eV_per_atom_in_ranges_from_the_fermi_level": {"−1.5 to 0 eV": 0.32, "−0.3 to 0 eV": 0.2, "0 to 0.3 eV": 0.22, "0 to 1.5 eV": 0.38}, "shares_at_the_fermi_level_percent": {"Sn 5p": 62, "Se 4p": 14, "Sn 5s": 10, "Au 5d": 3, "the rest": 11}, "states_at_the_fermi_level_per_eV_per_atom_of_its_element": {"Au 5d": 0.063, "Sn 5s": 0.041, "Sn 5p": 0.27, "Se 4p": 0.077}}, "ground_state": {"method": "r²SCAN+rVV10", "program": "our DFT code", "energy_above_hull_meV_per_atom": 57, "magnetic_order": "none"}, "notes_on_the_results": {"notes": ["Part of Sn 5p lies far down, among the s bands, which pull its lower mark down to −11.5 eV, and can pull its centre too, which comes out at −4.26 eV, so neither is given as a value.", "Within 1.5 eV of the Fermi level the density of states, per eV and atom and averaged over about 0.1 eV, is highest (0.56) at the upper end of that range. Within 1.5 eV of the Fermi level it is lowest (0.20) at −0.25 eV."]}, "run_times": {"this_property": ["Our DFT code, r²SCAN+rVV10 single point with density of states (10 atoms, 9×9×9 k-mesh, 16×16×16 k-mesh for the density of states): 45 s on 16 vCPUs (AMD EPYC)."]}}